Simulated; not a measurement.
{"material": "amorphous Ca₀.₈Si₀.₂O₁.₂ on Si", "family": "amorphous insulators on silicon, germanium and other cubic channels", "design": {"channel": "Si", "host": "Ca", "guest": "Si", "share": 0.2, "nitrogen": 0}, "what": "one periodic stack of amorphous Ca₀.₈Si₀.₂O₁.₂ and Si(001), with two interfaces", "formula": "Ca44O82Si99", "method": "A stack is periodic, with two abrupt interfaces on Si(001), and has no native oxide, interlayer, hydrogen or fixed charge. The insulator has just enough extra anions to take the electrons of the faces' cut bonds. The insulator was melted and quenched between the faces by the learned potential PET-MAD, with every mass set to 25 u, under restraints that keep the channel whole, its back bonds free of anions, the anions apart and the film unpolarised. Then r²SCAN relaxed it for up to about eight steps at one k-point, with the channel's inner planes held, and lined up the two sides by the potentials at their atoms. The insulator's edges are medians over 6 cells of the glass alone, which PET-MAD quenched and r²SCAN relaxed. They are from PBE0 with 1/ε∞ of exact exchange, in one snapshot of PET-MAD's zero-point and 300 K vibrations. The channel's edges are HSE06's at r²SCAN's lattice, with the valence edge raised as spin–orbit coupling raises r²SCAN's. The code is our DFT code, but for the channel's lattice and spin–orbit shift and the glass's ε∞, which are VASP's.", "check_against_measurements": {"summary": "This method failed its check, against internal photoemission from one group on 12 channels and photoemission from seven groups on silicon. Between channels, a change in the insulator's conduction edge over the channel's valence edge was 0.68 eV off (root mean square), where 0.5 was allowed and predicting no change gives 0.70. A change of insulator was 0.69 eV off for electrons, against 0.64, and 0.87 for holes, against 0.92. Without silica, both were about twice as far off as predicting no change. Against internal photoemission, the conduction edges of insulators other than silica lay 0.5 eV too low on silicon, on average, and 0.5 eV too high on germanium. Barriers for holes were 0.7 eV too high on average, and Al₂O₃'s and HfO₂'s on silicon 0.9 to 2.3 eV too high. Nine of the alloy channels weren't compared, SiGe among them. The channel's gap, which the barrier for electrons subtracts, is unchecked, as are the density, the permittivity and the bonds.", "properties": {}}, "caveats": ["The potential feels no long-range field, and it sets where the ions near the interface end up, and so the interface's dipole. Melting eight pairs again in r²SCAN moved their mean barriers by up to 0.7 eV, and the standard errors leave that out.", "A stack has a gap if r²SCAN gives it over 0.3 eV at its one k-point. The others are averaged in, and the mean is unsound if they are the majority.", "By our own rule, a cell is partly crystallised if its cations' strongest Bragg peak is over half a perfect crystal's. Glassy ones have 0.15 to 0.4 of it, and some lie between.", "The hybrid's gaps of these glasses can miss those of real films by about 2 eV either way. Silica's is 9.9 eV against a measured 8.9 (Afanas'ev and Stesmans, 2000)."], "this_stack": {"electron_barrier_ev": 1.891, "hole_barrier_ev": 2.905, "r2scan_gap_at_one_k_point_ev": 1.196}, "mean_of_all_stacks": {"electron_barrier_ev": 1.657, "hole_barrier_ev": 3.139, "percent_with_a_gap": 90.0}, "partly_crystallised": false, "strongest_bragg_peak_of_the_cations": 0.266, "mean_atom_of_the_channel_faces": {"bonds_to_insulator_anions": 2.0, "bonds_to_insulator_cations": 0.0, "bonds_along_the_face": 0.0, "share_with_under_four_bonds": 0.0}, "largest_force_left_ev_angstrom": 0.097, "quench_ps": 13.8, "structure_from_learned_potential": {"lattice_angstrom": [[10.88, 0.0, 0.0], [0.0, 10.88, 0.0], [0.0, 0.0, 33.258]], "sites_fractional": [["Si", 0.9756, 0.9785, 0.4092], ["Si", 0.2807, 0.2754, 0.4069], ["Si", 0.0197, 0.5234, 0.4112], ["Si", 0.2287, 0.729, 0.4089], ["Si", 0.5252, 0.0272, 0.4094], ["Si", 0.729, 0.2356, 0.4087], ["Si", 0.4766, 0.4919, 0.412], ["Si", 0.7683, 0.7732, 0.4091], ["Si", 0.1263, 0.3788, 0.369], ["Si", 0.3824, 0.1293, 0.3669], ["Si", 0.1222, 0.8747, 0.3685], ["Si", 0.3735, 0.627, 0.3682], ["Si", 0.6222, 0.3825, 0.3703], ["Si", 0.8716, 0.1248, 0.3683], ["Si", 0.6269, 0.8802, 0.3684], ["Si", 0.876, 0.6273, 0.3696], ["Si", 0.0008, 0.2506, 0.3283], ["Si", 0.2508, 0.0014, 0.3282], ["Si", 0.9996, 0.7497, 0.327], ["Si", 0.2504, 0.5014, 0.3269], ["Si", 0.5045, 0.2555, 0.3267], ["Si", 0.7504, 0.0009, 0.3264], ["Si", 0.5009, 0.7523, 0.3281], ["Si", 0.7507, 0.5018, 0.3286], ["Si", 0.125, 0.125, 0.2862], ["Si", 0.375, 0.375, 0.2862], ["Si", 0.125, 0.625, 0.2862], ["Si", 0.375, 0.875, 0.2862], ["Si", 0.625, 0.125, 0.2862], ["Si", 0.875, 0.375, 0.2862], ["Si", 0.625, 0.625, 0.2862], ["Si", 0.875, 0.875, 0.2862], ["Si", 0.0, 0.0, 0.2453], ["Si", 0.25, 0.25, 0.2453], ["Si", 0.0, 0.5, 0.2453], ["Si", 0.25, 0.75, 0.2453], ["Si", 0.5, 0.0, 0.2453], ["Si", 0.75, 0.25, 0.2453], ["Si", 0.5, 0.5, 0.2453], ["Si", 0.75, 0.75, 0.2453], ["Si", 0.125, 0.375, 0.2045], ["Si", 0.375, 0.125, 0.2045], ["Si", 0.125, 0.875, 0.2045], ["Si", 0.375, 0.625, 0.2045], ["Si", 0.625, 0.375, 0.2045], ["Si", 0.875, 0.125, 0.2045], ["Si", 0.625, 0.875, 0.2045], ["Si", 0.875, 0.625, 0.2045], ["Si", 0.0, 0.25, 0.1636], ["Si", 0.25, 0.0, 0.1636], ["Si", 0.0, 0.75, 0.1636], ["Si", 0.25, 0.5, 0.1636], ["Si", 0.5, 0.25, 0.1636], ["Si", 0.75, 0.0, 0.1636], ["Si", 0.5, 0.75, 0.1636], ["Si", 0.75, 0.5, 0.1636], ["Si", 0.125, 0.125, 0.1227], ["Si", 0.375, 0.375, 0.1227], ["Si", 0.125, 0.625, 0.1227], ["Si", 0.375, 0.875, 0.1227], ["Si", 0.625, 0.125, 0.1227], ["Si", 0.875, 0.375, 0.1227], ["Si", 0.625, 0.625, 0.1227], ["Si", 0.875, 0.875, 0.1227], ["Si", 0.0036, 0.0013, 0.0805], ["Si", 0.2517, 0.2453, 0.0795], ["Si", 0.0076, 0.4978, 0.0808], ["Si", 0.2467, 0.7504, 0.0814], ["Si", 0.5014, 0.0006, 0.0802], ["Si", 0.7497, 0.2476, 0.0808], ["Si", 0.5072, 0.4964, 0.0821], ["Si", 0.7517, 0.7449, 0.0824], ["Si", 0.132, 0.3738, 0.0374], ["Si", 0.3775, 0.1214, 0.0357], ["Si", 0.13, 0.8792, 0.0376], ["Si", 0.3766, 0.6199, 0.0446], ["Si", 0.6311, 0.3754, 0.0381], ["Si", 0.8765, 0.125, 0.0394], ["Si", 0.6272, 0.8672, 0.0416], ["Si", 0.8835, 0.6277, 0.0412], ["Si", 0.9869, 0.2645, 0.9977], ["Si", 0.2804, 0.9692, 0.9923], ["Si", 0.981, 0.7748, 0.9988], ["Si", 0.2819, 0.4869, 0.9988], ["Si", 0.4827, 0.2736, 0.9973], ["Si", 0.7682, 0.9742, 0.002], ["Si", 0.4824, 0.7546, 0.0032], ["Si", 0.7873, 0.4805, 0.0008], ["Ca", 0.4621, 0.5001, 0.5261], ["Ca", 0.869, 0.3829, 0.7869], ["Ca", 0.149, 0.2789, 0.8366], ["O", 0.5219, 0.5531, 0.7035], ["Ca", 0.4289, 0.9914, 0.551], ["O", 0.8426, 0.5803, 0.5325], ["O", 0.9987, 0.1356, 0.597], ["O", 0.8476, 0.6049, 0.6507], ["O", 0.8164, 0.2756, 0.5651], ["O", 0.5993, 0.0838, 0.8938], ["O", 0.8491, 0.9596, 0.875], ["O", 0.7895, 0.2903, 0.4491], ["Ca", 0.2513, 0.8593, 0.8331], ["Ca", 0.1934, 0.7612, 0.5168], ["Ca", 0.0124, 0.0476, 0.5309], ["Ca", 0.9871, 0.4318, 0.6653], ["Ca", 0.7512, 0.9394, 0.6917], ["O", 0.2801, 0.7841, 0.4509], ["O", 0.253, 0.0128, 0.5182], ["O", 0.2991, 0.0979, 0.8415], ["Ca", 0.7196, 0.6378, 0.7124], ["O", 0.3505, 0.9779, 0.7738], ["Ca", 0.9023, 0.7817, 0.9071], ["O", 0.3408, 0.7244, 0.7072], ["Ca", 0.653, 0.892, 0.8694], ["O", 0.5372, 0.2137, 0.9556], ["Si", 0.6569, 0.1412, 0.9349], ["O", 0.5143, 0.5556, 0.454], ["Ca", 0.9572, 0.882, 0.8228], ["O", 0.0618, 0.2551, 0.5124], ["O", 0.2409, 0.9963, 0.9461], ["O", 0.956, 0.4104, 0.7283], ["Si", 0.3594, 0.1108, 0.7966], ["O", 0.6258, 0.1325, 0.4236], ["Ca", 0.3216, 0.4681, 0.9054], ["Ca", 0.7267, 0.4734, 0.5751], ["O", 0.4649, 0.9697, 0.4492], ["O", 0.2311, 0.2107, 0.4473], ["O", 0.872, 0.8763, 0.424], ["O", 0.3676, 0.3353, 0.5619], ["O", 0.7444, 0.5466, 0.9588], ["O", 0.0366, 0.0372, 0.4487], ["O", 0.2521, 0.5664, 0.9596], ["Ca", 0.5034, 0.6723, 0.6468], ["O", 0.2802, 0.6472, 0.871], ["O", 0.7002, 0.7359, 0.9111], ["O", 0.508, 0.1514, 0.7963], ["O", 0.4069, 0.7134, 0.5291], ["O", 0.5995, 0.8079, 0.6941], ["Ca", 0.4624, 0.9722, 0.6538], ["O", 0.8927, 0.3822, 0.9849], ["O", 0.0767, 0.4449, 0.7983], ["O", 0.809, 0.5924, 0.7738], ["O", 0.635, 0.4148, 0.5186], ["Ca", 0.0043, 0.45, 0.5252], ["Ca", 0.3771, 0.4089, 0.6718], ["O", 0.7487, 0.203, 0.7899], ["O", 0.6858, 0.0244, 0.9648], ["O", 0.55, 0.1645, 0.5583], ["O", 0.6027, 0.84, 0.5344], ["O", 0.8832, 0.7785, 0.7048], ["O", 0.7527, 0.3857, 0.8598], ["O", 0.7182, 0.8066, 0.8042], ["O", 0.7112, 0.726, 0.4513], ["O", 0.3809, 0.3775, 0.9815], ["Ca", 0.6699, 0.2452, 0.6694], ["O", 0.0683, 0.6323, 0.6857], ["O", 0.095, 0.8618, 0.8777], ["O", 0.6634, 0.5974, 0.8372], ["O", 0.1898, 0.3182, 0.6683], ["Si", 0.5163, 0.7496, 0.5617], ["Ca", 0.4553, 0.371, 0.7775], ["Ca", 0.7392, 0.0752, 0.5849], ["Si", 0.6402, 0.6253, 0.9349], ["O", 0.985, 0.1952, 0.8618], ["O", 0.8979, 0.6831, 0.8421], ["Ca", 0.5002, 0.7686, 0.4687], ["Si", 0.6297, 0.1635, 0.7643], ["Ca", 0.2154, 0.7416, 0.6497], ["O", 0.3775, 0.3814, 0.4225], ["O", 0.3677, 0.1268, 0.6057], ["O", 0.5007, 0.4258, 0.8409], ["O", 0.1257, 0.6261, 0.4217], ["Ca", 0.098, 0.581, 0.8475], ["O", 0.4589, 0.8336, 0.5991], ["O", 0.0031, 0.8379, 0.5283], ["O", 0.5338, 0.673, 0.9654], ["O", 0.5215, 0.3158, 0.6255], ["O", 0.3801, 0.8517, 0.9836], ["O", 0.9694, 0.4677, 0.4528], ["O", 0.1364, 0.415, 0.8855], ["Ca", 0.178, 0.1252, 0.6399], ["O", 0.5726, 0.6235, 0.5799], ["O", 0.0054, 0.7912, 0.6319], ["Ca", 0.9459, 0.3431, 0.91], ["Ca", 0.2139, 0.4581, 0.595], ["O", 0.8045, 0.04, 0.5226], ["Ca", 0.5423, 0.863, 0.7605], ["O", 0.4468, 0.8648, 0.8606], ["Ca", 0.3993, 0.0342, 0.8968], ["O", 0.2543, 0.9521, 0.6694], ["O", 0.656, 0.0551, 0.646], ["Ca", 0.8073, 0.8464, 0.504], ["O", 0.323, 0.4885, 0.7378], ["Ca", 0.701, 0.2202, 0.5091], ["Ca", 0.0179, 0.6174, 0.7532], ["O", 0.0331, 0.2067, 0.9563], ["Ca", 0.4601, 0.6642, 0.8421], ["O", 0.4604, 0.6659, 0.7737], ["Ca", 0.9656, 0.694, 0.5727], ["O", 0.5878, 0.2736, 0.7333], ["Si", 0.9483, 0.7068, 0.6672], ["O", 0.647, 0.0347, 0.741], ["O", 0.0333, 0.7258, 0.9567], ["O", 0.1118, 0.792, 0.7842], ["Ca", 0.1554, 0.3568, 0.7391], ["O", 0.7749, 0.2198, 0.9257], ["Si", 0.408, 0.6127, 0.7313], ["Ca", 0.2201, 0.7563, 0.9276], ["O", 0.2885, 0.2293, 0.7764], ["Si", 0.4564, 0.2395, 0.5891], ["Si", 0.6308, 0.4663, 0.8608], ["Ca", 0.7475, 0.5168, 0.4744], ["Ca", 0.0069, 0.2496, 0.4506], ["Ca", 0.7819, 0.1635, 0.8573], ["O", 0.3283, 0.5718, 0.6337], ["O", 0.8534, 0.2819, 0.6419], ["Si", 0.7745, 0.6708, 0.814], ["Ca", 0.0304, 0.0494, 0.9078], ["O", 0.5744, 0.5251, 0.9043], ["O", 0.1386, 0.5905, 0.5501], ["Si", 0.9261, 0.2673, 0.5988], ["Ca", 0.253, 0.2192, 0.5161], ["Ca", 0.2207, 0.8784, 0.7324], ["O", 0.0142, 0.389, 0.5943], ["O", 0.8737, 0.8781, 0.9831], ["Ca", 0.2507, 0.9972, 0.452]]}, "structure_after_r2scan": {"lattice_angstrom": [[10.88, 0.0, 0.0], [0.0, 10.88, 0.0], [0.0, 0.0, 33.258]], "sites_fractional": [["Si", 0.9726, 0.9764, 0.4098], ["Si", 0.279, 0.2739, 0.4073], ["Si", 0.0174, 0.5223, 0.4113], ["Si", 0.2246, 0.7266, 0.4083], ["Si", 0.5232, 0.0261, 0.4103], ["Si", 0.7284, 0.232, 0.4088], ["Si", 0.4743, 0.4882, 0.4109], ["Si", 0.766, 0.772, 0.4091], ["Si", 0.1251, 0.3781, 0.3694], ["Si", 0.3811, 0.1285, 0.3674], ["Si", 0.1196, 0.8738, 0.3686], ["Si", 0.3711, 0.6253, 0.368], ["Si", 0.6221, 0.3798, 0.3705], ["Si", 0.8706, 0.1227, 0.3683], ["Si", 0.6246, 0.8794, 0.3689], ["Si", 0.8744, 0.6263, 0.3698], ["Si", 0.0, 0.2496, 0.3283], ["Si", 0.2498, 0.0003, 0.3282], ["Si", 0.9981, 0.7485, 0.3269], ["Si", 0.249, 0.4998, 0.3267], ["Si", 0.5036, 0.254, 0.3267], ["Si", 0.7489, 0.9993, 0.3263], ["Si", 0.4996, 0.7512, 0.328], ["Si", 0.7498, 0.5005, 0.3284], ["Si", 0.125, 0.125, 0.2862], ["Si", 0.375, 0.375, 0.2862], ["Si", 0.125, 0.625, 0.2862], ["Si", 0.375, 0.875, 0.2862], ["Si", 0.625, 0.125, 0.2862], ["Si", 0.875, 0.375, 0.2862], ["Si", 0.625, 0.625, 0.2862], ["Si", 0.875, 0.875, 0.2862], ["Si", 0.0, 0.0, 0.2453], ["Si", 0.25, 0.25, 0.2453], ["Si", 0.0, 0.5, 0.2453], ["Si", 0.25, 0.75, 0.2453], ["Si", 0.5, 0.0, 0.2453], ["Si", 0.75, 0.25, 0.2453], ["Si", 0.5, 0.5, 0.2453], ["Si", 0.75, 0.75, 0.2453], ["Si", 0.125, 0.375, 0.2045], ["Si", 0.375, 0.125, 0.2045], ["Si", 0.125, 0.875, 0.2045], ["Si", 0.375, 0.625, 0.2045], ["Si", 0.625, 0.375, 0.2045], ["Si", 0.875, 0.125, 0.2045], ["Si", 0.625, 0.875, 0.2045], ["Si", 0.875, 0.625, 0.2045], ["Si", 0.0, 0.25, 0.1636], ["Si", 0.25, 0.0, 0.1636], ["Si", 0.0, 0.75, 0.1636], ["Si", 0.25, 0.5, 0.1636], ["Si", 0.5, 0.25, 0.1636], ["Si", 0.75, 0.0, 0.1636], ["Si", 0.5, 0.75, 0.1636], ["Si", 0.75, 0.5, 0.1636], ["Si", 0.125, 0.125, 0.1227], ["Si", 0.375, 0.375, 0.1227], ["Si", 0.125, 0.625, 0.1227], ["Si", 0.375, 0.875, 0.1227], ["Si", 0.625, 0.125, 0.1227], ["Si", 0.875, 0.375, 0.1227], ["Si", 0.625, 0.625, 0.1227], ["Si", 0.875, 0.875, 0.1227], ["Si", 0.0024, 0.0012, 0.0806], ["Si", 0.2496, 0.2464, 0.0797], ["Si", 0.0061, 0.498, 0.081], ["Si", 0.2455, 0.7508, 0.082], ["Si", 0.5, 0.0009, 0.0808], ["Si", 0.7487, 0.2482, 0.0811], ["Si", 0.5057, 0.4971, 0.0826], ["Si", 0.7511, 0.7449, 0.083], ["Si", 0.1283, 0.3736, 0.0375], ["Si", 0.3734, 0.1201, 0.0366], ["Si", 0.1261, 0.8762, 0.038], ["Si", 0.3727, 0.6189, 0.0455], ["Si", 0.6271, 0.3747, 0.0386], ["Si", 0.874, 0.1243, 0.0398], ["Si", 0.6243, 0.8659, 0.043], ["Si", 0.8794, 0.626, 0.0417], ["Si", 0.9827, 0.2639, 0.9981], ["Si", 0.2761, 0.9667, 0.9937], ["Si", 0.9757, 0.7722, 0.9993], ["Si", 0.2778, 0.4872, 0.9994], ["Si", 0.4774, 0.2724, 0.9989], ["Si", 0.7639, 0.9729, 0.0038], ["Si", 0.4791, 0.7539, 0.0052], ["Si", 0.7818, 0.4798, 0.0013], ["Ca", 0.4486, 0.4865, 0.5201], ["Ca", 0.849, 0.3661, 0.7837], ["Ca", 0.127, 0.2779, 0.8352], ["O", 0.4924, 0.5512, 0.7018], ["Ca", 0.4311, 0.9852, 0.5482], ["O", 0.8266, 0.579, 0.5318], ["O", 0.9888, 0.1356, 0.5949], ["O", 0.8085, 0.5775, 0.6592], ["O", 0.8252, 0.2837, 0.5552], ["O", 0.5862, 0.0761, 0.8962], ["O", 0.8309, 0.957, 0.876], ["O", 0.7906, 0.2843, 0.4494], ["Ca", 0.2306, 0.8596, 0.8338], ["Ca", 0.1836, 0.753, 0.5143], ["Ca", 0.9997, 0.0413, 0.5289], ["Ca", 0.9588, 0.4046, 0.6668], ["Ca", 0.7272, 0.9287, 0.6929], ["O", 0.2785, 0.7831, 0.4498], ["O", 0.2507, 0.0039, 0.5173], ["O", 0.2782, 0.0944, 0.8427], ["Ca", 0.6842, 0.6315, 0.7157], ["O", 0.3296, 0.9746, 0.7752], ["Ca", 0.8886, 0.7806, 0.908], ["O", 0.3023, 0.7168, 0.7134], ["Ca", 0.6365, 0.8865, 0.8692], ["O", 0.5297, 0.2116, 0.9571], ["Si", 0.6462, 0.1358, 0.9365], ["O", 0.5143, 0.5522, 0.4527], ["Ca", 0.9339, 0.8825, 0.8234], ["O", 0.0591, 0.25, 0.512], ["O", 0.2347, 0.9896, 0.9473], ["O", 0.931, 0.3308, 0.7262], ["Si", 0.3382, 0.1076, 0.7977], ["O", 0.6247, 0.1306, 0.4251], ["Ca", 0.3054, 0.4663, 0.9039], ["Ca", 0.7098, 0.4636, 0.5721], ["O", 0.4635, 0.9694, 0.4505], ["O", 0.2289, 0.208, 0.4475], ["O", 0.8691, 0.8746, 0.4246], ["O", 0.3593, 0.3292, 0.5621], ["O", 0.7389, 0.5453, 0.9591], ["O", 0.0326, 0.0346, 0.4498], ["O", 0.2467, 0.5643, 0.9596], ["Ca", 0.4862, 0.6611, 0.6433], ["O", 0.2612, 0.6459, 0.8702], ["O", 0.688, 0.7328, 0.9113], ["O", 0.4859, 0.1486, 0.7977], ["O", 0.3911, 0.6956, 0.5265], ["O", 0.5691, 0.804, 0.6935], ["Ca", 0.4457, 0.9612, 0.6509], ["O", 0.8865, 0.3806, 0.9857], ["O", 0.0501, 0.449, 0.7952], ["O", 0.7888, 0.5787, 0.7743], ["O", 0.623, 0.4031, 0.5155], ["Ca", 0.9867, 0.4404, 0.5238], ["Ca", 0.3572, 0.4015, 0.6723], ["O", 0.7272, 0.1894, 0.7923], ["O", 0.6795, 0.022, 0.9669], ["O", 0.5464, 0.1631, 0.5602], ["O", 0.5858, 0.8231, 0.5307], ["O", 0.8582, 0.7638, 0.707], ["O", 0.7297, 0.3784, 0.8612], ["O", 0.6986, 0.7973, 0.8031], ["O", 0.7071, 0.723, 0.4508], ["O", 0.3762, 0.3767, 0.9834], ["Ca", 0.6554, 0.2389, 0.6714], ["O", 0.0335, 0.6014, 0.6905], ["O", 0.0763, 0.8604, 0.8788], ["O", 0.6449, 0.5919, 0.8384], ["O", 0.1746, 0.3064, 0.6682], ["Si", 0.4991, 0.735, 0.5587], ["Ca", 0.4356, 0.367, 0.7795], ["Ca", 0.735, 0.0864, 0.5887], ["Si", 0.631, 0.6221, 0.936], ["O", 0.967, 0.1935, 0.8619], ["O", 0.8805, 0.6801, 0.8408], ["Ca", 0.4935, 0.7632, 0.467], ["Si", 0.6085, 0.1572, 0.7657], ["Ca", 0.1854, 0.7244, 0.655], ["O", 0.3755, 0.3794, 0.4237], ["O", 0.3569, 0.1176, 0.6041], ["O", 0.4768, 0.425, 0.8443], ["O", 0.1224, 0.625, 0.4233], ["Ca", 0.0787, 0.5779, 0.8472], ["O", 0.4471, 0.823, 0.5959], ["O", 0.9945, 0.8326, 0.5285], ["O", 0.5289, 0.672, 0.9674], ["O", 0.5035, 0.3069, 0.6279], ["O", 0.3785, 0.8523, 0.9858], ["O", 0.9644, 0.4652, 0.4524], ["O", 0.1186, 0.4137, 0.8841], ["Ca", 0.1662, 0.1183, 0.6377], ["O", 0.5546, 0.6098, 0.5779], ["O", 0.9766, 0.7536, 0.6341], ["Ca", 0.9286, 0.3406, 0.9105], ["Ca", 0.2027, 0.4548, 0.5929], ["O", 0.7894, 0.029, 0.5268], ["Ca", 0.5159, 0.8584, 0.7602], ["O", 0.4292, 0.8622, 0.8605], ["Ca", 0.385, 0.0321, 0.8971], ["O", 0.2353, 0.9423, 0.6684], ["O", 0.6406, 0.0478, 0.6472], ["Ca", 0.7935, 0.835, 0.5063], ["O", 0.304, 0.4777, 0.7396], ["Ca", 0.6929, 0.2086, 0.5067], ["Ca", 0.9969, 0.6303, 0.7569], ["O", 0.0257, 0.2074, 0.956], ["Ca", 0.4422, 0.6619, 0.8414], ["O", 0.4487, 0.6544, 0.7733], ["Ca", 0.9587, 0.684, 0.5706], ["O", 0.5711, 0.2714, 0.7358], ["Si", 0.9156, 0.6781, 0.6709], ["O", 0.6213, 0.0291, 0.7417], ["O", 0.0224, 0.721, 0.9567], ["O", 0.088, 0.8019, 0.7845], ["Ca", 0.1329, 0.3467, 0.7376], ["O", 0.765, 0.2134, 0.9267], ["Si", 0.3826, 0.6048, 0.7321], ["Ca", 0.2071, 0.7551, 0.9278], ["O", 0.2663, 0.225, 0.7777], ["Si", 0.4455, 0.2331, 0.5896], ["Si", 0.6106, 0.4623, 0.8626], ["Ca", 0.737, 0.5114, 0.4726], ["Ca", 0.0081, 0.2478, 0.4496], ["Ca", 0.7628, 0.1609, 0.8584], ["O", 0.3044, 0.5687, 0.6355], ["O", 0.8208, 0.272, 0.6319], ["Si", 0.7553, 0.662, 0.8137], ["Ca", 0.0118, 0.0493, 0.9081], ["O", 0.5614, 0.5218, 0.9067], ["O", 0.1257, 0.5808, 0.547], ["Si", 0.9175, 0.2679, 0.5934], ["Ca", 0.2474, 0.2099, 0.5165], ["Ca", 0.1992, 0.8867, 0.7324], ["O", 0.0037, 0.3898, 0.596], ["O", 0.8692, 0.8773, 0.9844], ["Ca", 0.2483, 0.994, 0.4514]]}, "definitions": "The barrier for holes is the channel's valence edge less the insulator's, and that for electrons is the insulator's conduction edge less the channel's. By our own rule, the glass's valence edge passes over one filled level for every 20 anions, which in oxides usually puts it 0.2 to 0.7 eV under the highest, and with nitrogen can put it further. Its conduction edge passes over up to as many empty levels that are spread over fewer than ten atoms.", "run_times": ["r²SCAN and HSE06 on the channel's crystal in our DFT code (8 atoms): 26 s on 16 vCPUs (Intel Xeon).", "melt, quench and vibrations of the glass with PET-MAD, 6 runs (110 atoms): 2,308 to 2,383 s each on 4 vCPUs (AMD EPYC).", "r²SCAN relaxation of the glass in our DFT code, 6 runs (110 atoms): 135 to 1,179 s each on 16 vCPUs (AMD EPYC, Intel Xeon).", "levels of the glass in our DFT code, once with HSE06 and twice with dielectric-dependent PBE0, 6 runs (110 atoms): 240 to 661 s each on 16 vCPUs (AMD EPYC).", "melt and quench of the insulator on the channel with PET-MAD, 10 runs (225 atoms): 544 to 1,402 s each on 16 vCPUs (AMD EPYC, Intel Xeon).", "r²SCAN relaxation of the stack in our DFT code, 10 runs (225 atoms): 125 to 581 s each on 16 vCPUs (AMD EPYC, Intel Xeon)."]}